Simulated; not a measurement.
{"formula": "Co2V3W(PO4)6", "space_group": "P1", "property": "relaxed structure and formation energy", "method": {"name": "r²SCAN+U (U = 2.3 eV on Co, 1 eV on V and 3 eV on W)", "program": "dft", "known_error": "On oxides and halides with a U in our tests, it missed measured formation enthalpies by 0.03 eV per atom and volumes by 1% on average. Its competing phases and elements may have used any of our builds. Put on one zero, their energies agreed within 0.13 meV per atom in nine of ten, but about one magnetic run in fifty ended in another state."}, "notes": ["A learned potential took the relaxation's first steps, and DFT finished it. No distortion of lower symmetry was looked for, except any that an order of spins or orbitals brings, so the crystal may be unstable against one.", "The values with spin–orbit coupling rest on a further run, with no atom moved and the spins started along c. All the others leave it out.", "The hull is built from a list of measured and predicted phases of these elements, in the same method. Most of those were relaxed by a learned potential and then loosely by DFT, which in a few left the potential's cell as it was.", "The energies of the metals with a U, and of O₂, F₂ and Cl₂, each have a shift that is fitted to measured formation enthalpies.", "A label such as Co1 counts that element's sites, in the structure's order.", "The formation energy is relative to Co's fitted energy, V's fitted energy, W's fitted energy, black P (measured enthalpies usually start from red P or else from white P, which lies higher) and O₂'s fitted energy.", "The formation energy isn't corrected for spin–orbit coupling.", "The gap in r²SCAN+U may be too narrow, but a U on Mo or W can also open a gap in a crystal that is really a metal.", "The magnetic orders were compared without spin–orbit coupling, which is strong on W, and can change which is lowest.", "r²SCAN+U can choose the wrong magnetic order, or give one to a crystal that really has none.", "With a U, an order of the d orbitals can distort a crystal far more than it really does."], "caution": "Some of these results are doubtful; see the notes after them.", "structure": {"cell": {"a": 8.423, "b": 8.502, "c": 8.523, "alpha": 60.55, "beta": 61.02, "gamma": 61}, "sites": [["Co", "1a", 0, 0, 0], ["Co", "1a", 0.4985, 0.5002, 0.4971], ["V", "1a", 0.1411, 0.1407, 0.1368], ["V", "1a", 0.3537, 0.359, 0.3565], ["V", "1a", 0.6406, 0.6386, 0.6378], ["W", "1a", 0.8532, 0.8562, 0.8533], ["P", "1a", 0.0434, 0.4521, 0.7448], ["P", "1a", 0.2515, 0.9564, 0.5345], ["P", "1a", 0.4482, 0.7448, 0.0422], ["P", "1a", 0.5366, 0.2522, 0.9538], ["P", "1a", 0.7443, 0.0448, 0.4484], ["P", "1a", 0.9532, 0.5371, 0.2493], ["O", "1a", 0.0533, 0.2588, 0.9077], ["O", "1a", 0.0858, 0.9337, 0.7355], ["O", "1a", 0.1099, 0.5082, 0.3096], ["O", "1a", 0.1811, 0.996, 0.3826], ["O", "1a", 0.2402, 0.4455, 0.5907], ["O", "1a", 0.2537, 0.9053, 0.0557], ["O", "1a", 0.3061, 0.1148, 0.5076], ["O", "1a", 0.3867, 0.1781, 0.99], ["O", "1a", 0.4078, 0.7592, 0.5563], ["O", "1a", 0.4426, 0.5883, 0.2385], ["O", "1a", 0.4997, 0.6782, 0.8862], ["O", "1a", 0.5057, 0.3054, 0.1122], ["O", "1a", 0.556, 0.4094, 0.7559], ["O", "1a", 0.5872, 0.2396, 0.4417], ["O", "1a", 0.6089, 0.8188, 0.9993], ["O", "1a", 0.6787, 0.8866, 0.4966], ["O", "1a", 0.7401, 0.0879, 0.9309], ["O", "1a", 0.7541, 0.5588, 0.4031], ["O", "1a", 0.8165, 0.0006, 0.6092], ["O", "1a", 0.8878, 0.4991, 0.6745], ["O", "1a", 0.907, 0.0582, 0.2566], ["O", "1a", 0.9348, 0.74, 0.0834], ["O", "1a", 0.9954, 0.3876, 0.177], ["O", "1a", 0.9965, 0.6125, 0.8167]], "relaxed_in": "r²SCAN+U (U = 2.3 eV on Co, 1 eV on V and 3 eV on W)", "before_relaxation": {"source": "a calculated one from the Materials Project", "space_group": "R3", "cell": {"a": 8.706, "c": 21.183}, "sites": [["Co", "3a", 0, 0, 0], ["Co", "3a", 0, 0, 0.4952], ["V", "3a", 0, 0, 0.1382], ["V", "3a", 0, 0, 0.353], ["V", "3a", 0, 0, 0.6371], ["W", "3a", 0, 0, 0.8528], ["P", "9b", 0.0054, 0.7137, 0.2448], ["P", "9b", 0.0389, 0.3714, 0.4103], ["O", "9b", 0.0008, 0.1931, 0.6853], ["O", "9b", 0.0029, 0.8087, 0.1845], ["O", "9b", 0.0191, 0.8325, 0.9143], ["O", "9b", 0.0225, 0.1869, 0.4175], ["O", "9b", 0.1398, 0.473, 0.4719], ["O", "9b", 0.1411, 0.671, 0.9718], ["O", "9b", 0.1682, 0.4805, 0.741], ["O", "9b", 0.1682, 0.6862, 0.2404]]}}, "values": {"formation_energy_eV_per_atom": -2.363, "energy_above_hull_meV_per_atom": 28, "band_gap_eV": 1.31, "gap_is_direct": false, "least_direct_gap_eV": 1.39, "density_g_per_cm3": 3.87, "volume_Å3_per_atom": 12.22, "magnetic_order": "ferrimagnetic", "kind_of_order_is_decided_in_this_method": false, "net_moment_μB_per_formula_unit": 1.0, "band_gap_with_spin_orbit_eV": 1.16, "dimensions_of_bonding": 3, "is_polar": true, "nearest_neighbours_Å": {"P–O": 1.49, "W–O": 1.91, "V–O": 1.92, "Co–O": 2.09}, "neighbours": {"Co1": "6 O at 2.09 to 2.28 Å", "Co2": "6 O at 2.12 to 2.18 Å", "V1, V2 and V3": "6 O at 1.92 to 2.09 Å [VO₆ octahedron, angles 79 to 98°]", "W": "6 O at 1.91 to 2.02 Å [WO₆ octahedron, angles 80 to 99°]", "P1, P2, P3, P4, P5 and P6": "4 O at 1.49 to 1.60 Å", "O1, O5, O6, O9, O10, O13, O14, O18 and O21": "1 P at 1.53 to 1.54 Å, 1 V at 2.01 to 2.09 Å and 1 Co at 2.09 to 2.18 Å", "O2, O17 and O22": "1 P at 1.59 to 1.60 Å, 1 W at 1.99 to 2.02 Å and 1 Co at 2.22 to 2.28 Å", "O3, O4, O7, O8, O11, O12, O16, O20 and O23": "1 P at 1.49 to 1.51 Å and 1 V at 1.92 to 1.99 Å (P–O–V 150 to 158°)", "O15, O19 and O24": "1 P at 1.57 to 1.58 Å and 1 W at 1.91 to 1.92 Å (P–O–W 152 to 154°)"}, "shortest_distances_of_other_pairs_Å": {"Co–V": 2.88, "Co–W": 3.01}, "lowest_mixture_of_other_formulas": [{"formula": "VPO4", "space_group": "Cmcm", "share_of_atoms": 0.5, "formation_energy_eV_per_atom": -2.574, "structure_is_from": "the Materials Project"}, {"formula": "Co2P2O7", "space_group": "P2_1/c", "share_of_atoms": 0.306, "formation_energy_eV_per_atom": -2.133, "structure_is_from": "the Materials Project"}, {"formula": "WO(PO4)", "space_group": "P2_12_12_1", "share_of_atoms": 0.194, "formation_energy_eV_per_atom": -2.329, "structure_is_from": "the Materials Project"}], "energy_above_that_mixture_meV_per_atom": 28}, "notes_on_the_results": {"notes": ["The crystal's relaxation began in space group R3 with 36 atoms in the primitive cell, and didn't keep that symmetry.", "Through its 6 O, Co1 shares faces with 1 V and 1 W, and corners with 6 P. Through its 6 O, Co2 shares faces with 2 V, and corners with 6 P. Through its 6 O, each V shares a face with 1 Co, and corners with 6 P. Through its 6 O, W shares a face with 1 Co, and corners with 6 P. Through its 4 O, each P shares corners with 2 Co, 3 V and 1 W.", "No other structure of this formula was found to lie lower.", "The magnetic order is undecided, since the lowest states are too close to rank with confidence.", "Occupations of the d shells' natural orbitals, out of 1 for each spin, with U = 2.3 eV on Co and 1 eV on V and 3 eV on W: Co1, majority 1.00 × 4, 0.99 and minority 1.00, 0.99, 0.09, 0.08, 0.03; Co2, majority 1.00 × 4, 0.99 and minority 1.00, 0.99, 0.09, 0.08, 0.03; V1, majority 0.99, 0.98, 0.23, 0.21, 0.13 and minority 0.20, 0.19, 0.10, 0.07, 0.06; V2, majority 0.99 × 2, 0.23, 0.20, 0.13 and minority 0.20, 0.18, 0.10, 0.07, 0.06. Other sites are left out.", "The electrons with a U may settle in several states, and this is the lowest that a search found in this cell. The orbitals with a U have less symmetry than the starting structure, and the atoms were free to follow.", "The band gap runs from the top of the valence bands at the zone-boundary point k = (0.5, 0, 0.5) in the majority spin to the bottom of the conduction bands at Γ in the other. The least direct gap within one spin lies at the zone-boundary point k = (0.5, 0, 0). Here k is in the reciprocal axes of the conventional cell.", "Its band edges weren't searched for again with spin–orbit coupling, so its gap with that may be too wide."]}, "run_times": {"relaxation_and_ground_state": ["The learned potential PET-OMat, first guess at the structure, which DFT may not use (36 atoms): 16 s on 4 vCPUs (AMD EPYC).", "r²SCAN+U single point (36 atoms, 3×3×3 k-mesh, spin-polarised): 68 s on 16 vCPUs (Intel Xeon).", "r²SCAN+U search for the lowest filling of the orbitals, 3 runs (36 atoms, spin-polarised, light settings): from 2.3 min (8 k-points) to 35 min (9 k-points) on 4 vCPUs, summing to 55 min.", "r²SCAN+U single point, 99 runs: from 16 s (36 atoms, 3×3×3 k-mesh, spin-polarised, light settings) to 7.7 min (72 atoms, 72 k-points, spin-polarised) on 16 vCPUs, summing to 86 min.", "r²SCAN+U relaxation, 6 runs (36 atoms, spin-polarised): from 92 s (3×3×3 k-mesh, 7 steps) to 7.5 min (144 k-points, 5 steps) on 16 vCPUs, summing to 23 min.", "r²SCAN+U single point with band energies, 4 runs (36 atoms, spin-polarised): from 54 s (3×3×3 k-mesh, bands at 20 k-points) to 4.1 min (144 k-points, bands at 121 k-points) on 16 vCPUs (AMD EPYC), summing to 9.2 min.", "r²SCAN+U+SOC single point with band energies (36 atoms, 3×3×3 k-mesh, bands at 20 k-points): 3.4 min on 16 vCPUs (AMD EPYC).", "Together these used 36 vCPU-hours."]}}